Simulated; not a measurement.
{"formula": "CaIr4In2Ge4", "space_group": "I-42m", "property": "electric field gradients and quadrupole couplings", "method": {"name": "r²SCAN", "program": "dft", "known_error": "These runs use's own PAW data, which differ from the ground state's."}, "notes": ["The gradients are for atoms at rest. Vzz is the tensor's principal value of largest size. A coupling is the size of eQVzz/h, for the isotope's tabulated quadrupole moment Q (Stone, IAEA, INDC(NDS)-0833, 2021).", "Spin–orbit coupling is left out, which can move the gradients at and beside Ir and In. In our tests it moved some heavy elements' by next to nothing, and Bi's in Bi₂Se₃ by over half.", "The remaining notes are on the crystal's structure and ground state.", "In an intermetallic compound, boride, carbide or silicide of a transition metal, the gap in r²SCAN can be too wide as well as too narrow.", "With spin–orbit coupling a gap in r²SCAN is usually too narrow, so it needn't be nearer the real one than the gap without."], "structure": {"cell": {"a": 6.902, "c": 8.755}, "sites": [["Ca", "2a", 0, 0, 0], ["Ir", "8i", 0.1598, 0.1598, 0.3989], ["In", "4c", 0, 0.5, 0], ["Ge", "8i", 0.1807, 0.1807, 0.6959]], "relaxed_in": "r²SCAN", "starting_structure": "a guess, made by putting other elements into another crystal's structure, and relaxing or resizing it with learned potentials"}, "values": {"sites": {"Ca": {"Vzz_1e21_V_per_m2": 1.3, "asymmetry": 0.0, "isotope": "43Ca", "quadrupole_coupling_size_MHz": 1.28, "highest_NQR_line_MHz": 0.274}, "Ir": {"Vzz_1e21_V_per_m2": -15.8, "asymmetry": 0.39, "Vzz_axis": "at 15° to its shortest bond (to Ge)", "isotope": "191Ir", "quadrupole_coupling_size_MHz": 312, "highest_NQR_line_MHz": 160}, "In": {"Vzz_1e21_V_per_m2": -23.2, "asymmetry": 0.51, "isotope": "115In", "quadrupole_coupling_size_MHz": 434, "highest_NQR_line_MHz": 70.8}, "Ge": {"Vzz_1e21_V_per_m2": -19.6, "asymmetry": 0.02, "isotope": "73Ge", "quadrupole_coupling_size_MHz": 92.7, "highest_NQR_line_MHz": 15.4}}}, "ground_state": {"method": "r²SCAN", "program": "dft", "energy_above_hull_meV_per_atom": 0, "magnetic_order": "none"}, "notes_on_the_results": {"notes": ["By Löwdin's projections in the DFT code, Ir's d orbitals hold 8.11 electrons, and dxy + dx²−y² − (dxz + dyz)/2 − dz² is +0.01, with z along the axis of Vzz. These counts move charge from anions to cations, so they compare only between sites with like neighbours, and to about 0.03 electron. A positive imbalance makes Vzz more positive, but uneven p orbitals, which aren't counted, often outweigh it.", "The gradient at Ir is less sure than the known error says."]}, "run_times": {"this_property": ["r²SCAN single point with electric field gradients (11 atoms, 192 k-points): 28 s on 4 vCPUs (Intel Xeon).", "r²SCAN single point (11 atoms, 192 k-points): 23 s on 4 vCPUs (AMD EPYC).", "Together these used 3.4 vCPU-minutes."]}}